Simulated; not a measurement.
{"formula": "Ce2GaAl5", "space_group": "Amm2", "property": "Bader charges", "method": {"name": "r²SCAN, with Bader's analysis of the density", "program": "our DFT code", "known_error": "In our tests on over 100 crystals, our DFT code's and VASP's mean charges of an element differed by 0.01 e in the median, and by about 0.3 e at most, in perchlorates, where our DFT code's match a calculation with all the electrons."}, "notes": ["Sites are numbered by element in the order of the structure's list, and are given only where an element's atoms differ by 0.05 e or more.", "A Bader charge is not an oxidation state: in a salt it's usually smaller, and in an alloy it also counts how the atoms share the space.", "Our own script averages the atoms' charges, and gives any maximum of the density on a bond between two like atoms of a non-metal or metalloid to those atoms.", "The remaining notes are on the crystal's structure and ground state.", "r²SCAN leaves the 4f electron of trivalent Ce at the Fermi level, which can make an insulator a metal. A partly filled 4f shell has several states in r²SCAN, and a calculation can end in one that is up to 0.1 eV per atom above the lowest.", "r²SCAN can give a metal moments that are too large, or that the real one lacks, and can choose the wrong order."], "caution": "Some of these results are doubtful; see the notes after them.", "structure": {"cell": {"a": 4.558, "b": 6.529, "c": 11.341}, "sites": [["Ce", "2a", 0, 0, 0], ["Ce", "2b", 0.5, 0, 0.3346], ["Ga", "2a", 0, 0, 0.5262], ["Al", "2b", 0.5, 0, 0.8084], ["Al", "4d", 0, 0.2093, 0.736], ["Al", "4e", 0.5, 0.2105, 0.5984]], "relaxed_in": "r²SCAN", "starting_structure": "a calculated one from the Open Quantum Materials Database"}, "values": {"mean_charges_e": null}, "ground_state": {"method": "r²SCAN", "program": "our DFT code", "energy_above_hull_meV_per_atom": 6, "magnetic_order": "antiferromagnetic", "kind_of_order_is_decided_in_this_method": false}, "notes_on_the_results": {"notes": ["A run for this analysis departs from the ground state's: a moment differs by 1.75 μB. So one of the two isn't converged, or they are in different states. For that reason its figures, which follow, don't count as the crystal's values.", "Bader charges, in e, as each element's mean: Ce +1.20, Ga −1.09 and Al −0.26.", "Where an element's atoms differ, their charges by site are: Al1 −0.36, Al2 −0.29 and Al3 −0.19.", "The atoms' regions have mean volumes, in Å³, of: Ce 22.7, Ga 23.5 and Al 20.0.", "The remaining notes are on the crystal's structure and ground state.", "The magnetic order is undecided, since the lowest states are too close to rank with confidence.", "In its magnetic order, a distortion shifts atoms by up to 0.01 Å, which is averaged out in the structure that is given."]}, "run_times": {"this_property": ["Our DFT code, r²SCAN single point with Bader charges (16 atoms, 336 k-points, spin-polarised): 74 min on 16 vCPUs (Intel Xeon)."]}}